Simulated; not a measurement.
{"formula": "Mg6Se5S", "space_group": "C2/m", "property": "point defect", "of": {"defect": "Se vacancy", "site": ["Se", "4g", 0, 0.3331, 0]}, "method": {"name": "DD-RSH-CAM supercell at one k-point, with the atoms held where r²SCAN left them after a search in PBEsol, and corrected for its size", "program": "VASP 6.6.1, with our DFT code for the band gap and the permittivities, and pydefect 0.10.1 for the correction", "known_error": "Seven anion vacancies' levels were 0.2 eV from measured ones on average."}, "notes": ["Charges from +2 to 0 were calculated, in a supercell of 48 atoms whose images lie 10.2 Å apart. There, at one mean-value k-point, away from Γ, VASP relaxed nine defect structures with PBEsol, and then, with r²SCAN, the best at each charge that the defect held. A relaxation stops, often at its first step in the second functional, once it is predicted to gain under 4 meV more in the first or 8 meV in the second, and that gain is counted. One that runs out of steps may have up to 50 meV left. The size correction (after Kumagai and Oba) uses a static permittivity of 17.1 to 17.2 by axis. Of three sites it is on the one that is lowest at a charge of +2, by 0.03 and 0.16 eV in PBEsol. Its other charges were started only there, and on another site its levels may differ.", "The remaining notes are on the crystal's structure and ground state.", "The gap in r²SCAN is typically 20 to 30% too narrow, by our tests."], "caution": "Some of these results are doubtful; see the notes after them.", "structure": {"cell": {"a": 6.65, "b": 11.519, "c": 6.648, "beta": 109.47}, "sites": [["Mg", "4i", 0.2573, 0, 0.7463], ["Mg", "8j", 0.2447, 0.3375, 0.7469], ["Se", "2a", 0, 0, 0], ["Se", "4g", 0, 0.3331, 0], ["Se", "4h", 0, 0.1669, 0.5], ["S", "2d", 0, 0.5, 0.5]], "relaxed_in": "r²SCAN", "starting_structure": "a calculated one from the Alexandria database"}, "values": {"host_band_gap_eV": 3.24, "stable_charges": [2, 1, 0], "further_charges_may_be_stable": true, "transition_levels": [{"charges": "+2/+1", "above_valence_band_eV": 2.44, "below_conduction_band_eV": 0.79}, {"charges": "+1/0", "above_valence_band_eV": 2.55, "below_conduction_band_eV": 0.68}]}, "ground_state": {"method": "r²SCAN", "program": "our DFT code", "energy_above_hull_meV_per_atom": 16, "magnetic_order": "none"}, "notes_on_the_results": {"notes": ["VASP then ran DD-RSH-CAM on three of the defect's structures and on the perfect cell, with the atoms held. Those are the states that were stable in r²SCAN or might become so, and the hybrid hasn't tested any other charge. The valence-band top is the perfect cell's highest level, moved by r²SCAN's step from its k-point to the true top, and the gap of 3.2 eV is DD-RSH-CAM's by our DFT code. DD-RSH-CAM's share of exact exchange falls from 100% at short range to 18% at long range, which is the inverse of the crystal's electronic permittivity, and is half way between at 0.4 Å.", "As the Fermi level rises through the gap, the defect's charge goes from +2 to +1, then 0. (+2/+1) lies 2.44 eV above the valence-band top and 0.79 eV below the conduction-band bottom. (+1/0) lies 2.55 eV above the valence-band top and 0.68 eV below the conduction-band bottom. No negative state was found to be stable in the gap.", "Counting from the valence-band top, the study from r²SCAN's energies, in HSE06's gap of 2.8 eV, has (+2/+1) at 2.13 eV; (+1/0) at 2.31 eV. That puts (+2/+1) 0.65 eV and (+1/0) 0.47 eV below HSE06's conduction-band bottom.", "At a charge of +2, its 6 nearest Mg (at first 2.70 to 2.77 Å away) move about 0.3 Å outwards. At a charge of +1, with one unpaired electron and 54% of the atoms' spin on four Se and four Mg, its 6 nearest Mg (at first 2.70 to 2.77 Å away) move about 0.1 Å outwards. At a charge of 0, its 6 nearest Mg (at first 2.70 to 2.77 Å away) move by up to 0.2 Å inwards.", "No run was made at a negative charge, since the search stops where PBEsol shows no level of the defect's own for more electrons, so such a state isn't ruled out.", "The charge +1 is stable by only 0.05 eV, which is within this method's error, so it may not be stable at all."]}, "run_times": {"this_property": ["Our DFT code, r²SCAN DFPT permittivity and Born charges with their ground state (12 atoms, 4×4×4 k-mesh, further k-points of its own for the field's response): 27 s on 16 vCPUs (AMD EPYC).", "Our DFT code, RPA@r²SCAN dielectric matrix at one q-point with its ground state (12 atoms, 3 k-points, 1,002 empty bands, 150 eV screening cutoff): 21 s on 16 vCPUs (AMD EPYC).", "Our DFT code, DD-RSH-CAM single point (12 atoms, 36 k-points): 53 s on 16 vCPUs (AMD EPYC).", "Our DFT code, DD-RSH-CAM's screened stand-in single point with band energies (12 atoms, 36 k-points, bands at 2 k-points): 61 s on 16 vCPUs (AMD EPYC).", "Our DFT code, r²SCAN single point (12 atoms, 36 k-points): 6 s on 4 vCPUs (AMD EPYC).", "Our DFT code, HSE06 single point with band energies (12 atoms, 36 k-points, bands at 2 k-points): 66 s on 16 vCPUs (AMD EPYC).", "Our DFT code, r²SCAN single point with band energies (12 atoms, 100 k-points, bands at 4 k-points): 13 s on 4 vCPUs (AMD EPYC).", "Our DFT code, r²SCAN DFPT Γ-point phonons, permittivity and Born charges with their ground state (12 atoms, 4×4×4 k-mesh, further k-points of its own for the field's response): 51 s on 16 vCPUs (AMD EPYC).", "pydefect, finite-size charge corrections, 10 runs: 2 s each on 4 vCPUs (AMD EPYC), summing to 20 s.", "Its runs, timed or not, include those on the perfect crystal, and the semilocal search for the defect's structures."]}}